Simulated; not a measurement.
{"formula": "MgCu2Ge", "space_group": "Cmcm", "property": "plasma frequency and Fermi velocity", "method": {"name": "r²SCAN", "program": "The DFT code and BoltzTraP2 26.3.1", "known_error": "In our tests on 28 metals, its plasma frequencies missed the measured ones by 13% in the median and were mostly too high, most of all in the magnets Fe and FeSn, at 1.7 and 2.6 times the measured."}, "notes": ["BoltzTraP2 interpolated the bands from 1980 irreducible k-points. The sums over the Fermi surface are at 300 K, without spin–orbit coupling. The plasma frequency is Drude's, unscreened. All electrons are taken to have one mean free path λ, which isn't calculated. Correlations that make electrons heavier are left out."], "structure": {"cell": {"a": 3.909, "b": 9.165, "c": 6.707}, "sites": [["Mg", "4c", 0, 0.0608, 0.25], ["Cu", "8f", 0, 0.3648, 0.0621], ["Ge", "4c", 0, 0.7688, 0.25]], "relaxed_in": "r²SCAN", "starting_structure": "a calculated one from the Alexandria database"}, "values": {"plasma_frequency_eV": 5.64, "rms_fermi_velocity_1e5_m_per_s": 7.39, "resistivity_times_mean_free_path_1e-16_ohm_m2": 12.3, "lowest_plasma_frequency_eV": 5.25, "highest_plasma_frequency_eV": 6.25, "resistivity_times_mean_free_path_along_best_axis_1e-16_ohm_m2": 10.9, "resistivity_times_mean_free_path_along_worst_axis_1e-16_ohm_m2": 13.2}, "ground_state": {"method": "r²SCAN", "program": "dft", "energy_above_hull_meV_per_atom": 109, "magnetic_order": "none"}, "notes_on_the_results": {"notes": ["The plasma frequency is 6.25 eV along a, 5.37 along b and 5.25 along c, with a root mean square of 5.64. On their own k-mesh, these sums have 0.34 states per eV and atom at the Fermi level.", "The resistivity times λ is 10.9 × 10⁻¹⁶ Ω m² along a, 12.9 along b and 13.2 along c, with a harmonic mean of 12.3."]}, "run_times": {"this_property": ["r²SCAN single point with band energies (8 atoms, 400 k-points, bands at 120 k-points): 13 s on 4 vCPUs (AMD EPYC).", "r²SCAN single point with band energies, 7 runs (8 atoms, 400 k-points): from 9 s (bands at 320 k-points) to 29 s (bands at 990 k-points) on 16 vCPUs, summing to 2.0 min.", "BoltzTraP2, band interpolation and Boltzmann transport, 4 runs (8 atoms, 5 bands): from 9 s (120 irreducible k-points) to 35 s (1,980 irreducible k-points) on 4 vCPUs (AMD EPYC), summing to 68 s.", "Together these used 37 vCPU-minutes."]}}